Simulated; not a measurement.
{"what": "Modifying a surface, as before an etch: OH replaced by Cl, on a rearranged form of hydroxylated tetragonal SrTiO₃(001), SrO-ended, with OH that bridge two Sr and lattice OH", "coverage": "4 exchanges in the cell, which is 3.3 per nm², or 1 for each (1×1) cell of the unreconstructed face (a tetragonal cell, with twice the cubic one's area)", "series": "The coverage changes, through 1, 2, 4, 6 and 8 in the cell.", "method": "Plane-wave PAW DFT in our DFT code, with a smooth cutoff centred on 570 eV, a Γ-centred 2×2 mesh, a dipole correction, and Gaussian smearing of 0.02 eV, extrapolated to zero. Slabs and gases were relaxed in r²SCAN+rVV10. RPBE, rev-vdW-DF2 and HSE06 are single points on the r²SCAN+rVV10 structures and lattice, and of those only rev-vdW-DF2 has dispersion. The cell keeps the untreated lattice, so a modified layer can be strained. Energies have no zero-point, thermal or spin–orbit terms, and none is a barrier. Each slab's energy had a search for lower electronic states, spin-polarised ones included (a lighter one in HSE06). Each gas is the lowest of a few shapes, in each functional's own lowest spin, which needn't be the measured ground state.", "starting_surface": "Sr₂₄Ti₁₆H₁₆O₆₄, over 121.1 Å². The slab was cut from the bulk crystal, with 5 planes, of which the lowest 2 are held. Water was split on it, at places that were sought with the learned potential PET-MAD and ranked in r²SCAN+rVV10. Its back has the same ending, which is held too. This slab is the plain cut of the crystal's low-temperature form, and leaves out any reconstruction of the real face. Its octahedra have turned to tilt mainly about an axis in the plane, unlike the bare slab's. Its indices are the cubic cell's. All that, and any count in its name, describes the surface as it was first made. A further search with nothing added, on learned potentials and then in DFT, found a rearranged form, which is the start here. Its energy against the first, in eV a cell, is -0.54 in r²SCAN+rVV10, -0.67 in RPBE and -0.52 in rev-vdW-DF2. Back bonds broken: none. New ones: none. A real surface needn't have this form.", "search": "Basin hopping with short anneals, on the learned potentials PET-MAD-XS and PET-MAD-S (1.6), which have no spin, tried 6,479 structures, with the added atoms on the surface, in its bonds and beneath it. The lowest from a search that began on the surface as it was first made was a start and a candidate too. The lowest structures with other added elements were also tried here, first on a learned potential. The surface's own atoms could move, but none was added or lost beyond the exchange, which fixes only the net composition. A structure didn't count if a molecule had come off (but for a hydride that hydrogen bonds hold), if two like added atoms had bonded, if one lay among the held atoms, or if it stood over 6 Å above the starting top. DFT calculated 18 of them and relaxed 9, with PET-MAD-S choosing the optimiser's steps. The lowest in this cell needn't be the real surface's form, nor one that it can reach.", "known_errors": "This surface's values haven't been checked against measurements. On elemental metals, r²SCAN+rVV10 overbound 14 measured adatoms by a mean 12% of their bonds (0.41 eV), and RPBE erred by 5%. Against nine measured enthalpies of reactions among main-group gases, the bare electronic energies were off by a mean 2% (0.16 eV) in r²SCAN+rVV10, 8% in RPBE, 5% in rev-vdW-DF2 and 2% in HSE06. Against four of tungsten's fluorides, which also lack spin–orbit coupling, r²SCAN+rVV10 overbound by a mean 7% (0.9 eV). Removal energies haven't been checked against measurements, and aren't etch rates. They can jump by several eV between coverages, with how well the hole heals. Of about 1,600 whose remaining atoms another calculation also reached, a fifth were over 10% lower with the rest in its lowest known form. RPBE's removal energies can be far below the others'. In one test each on Si, TiN and HfO₂, relaxing the slabs in RPBE at its own volume raised them by 1, 5 and 19% (up to 0.65 eV), which closed under a fifth of that difference. A second search, twice as hard and from another seed, ended over 0.05 eV a cell above or below the first in 3 of 78 plain overlayers, and in 33 of 76 rebuilt layers. Those 33 differed by a median 3% of the mean reaction energy (0.04 eV), and four by over 10%. On the same structures and one k-point, VASP differed from our DFT code by a mean 0.7% in both 173 reaction energies (0.01 eV) and 100 removal energies (0.03 eV).", "lowest_structure_in_r²SCAN+rVV10": "The added atoms lie on the surface, and break none of its back bonds.", "reaction_energies_eV (negative is downhill)": [{"reaction": "OH(surface) + HCl(g) → Cl(surface) + H₂O(g)", "mean_from_the_starting_surface": {"r²SCAN+rVV10": -0.97, "RPBE": -0.9, "rev-vdW-DF2": -0.88, "HSE06": -0.98}, "methods_on_its_sign": "they agree", "mean_from_2_to_4_in_the_cell": {"r²SCAN+rVV10": -0.86, "RPBE": -0.79, "rev-vdW-DF2": -0.77, "HSE06": -0.87}}, {"reaction": "OH(surface) + 1/2 Cl₂(g) → Cl(surface) + 1/2 O₂(g) + 1/2 H₂(g)", "mean_from_the_starting_surface": {"r²SCAN+rVV10": 0.55, "RPBE": 0.55, "rev-vdW-DF2": 0.69, "HSE06": 0.66}, "methods_on_its_sign": "they agree"}], "taking_off_an_atom": {"about": "The energy to take one atom of the surface into the gas, alone or with ligands from within 5 Å. PET-MAD-S ranked up to 12 unlike atoms that have enough within that reach, mostly with only their own and the nearest others, and DFT relaxed what the easiest of those left behind. That had no further search, so each value is an upper bound on its reaction's energy in this cell. A lone atom was taken from a modified site. Bonds and moves are net changes, since a like atom can drop into the hole. Only these products were tried.", "from_this_surface": [{"leaves_as": "SrCl₂(g)", "its_unpaired_electrons_in_r²SCAN+rVV10": 0, "energy_eV": {"r²SCAN+rVV10": 4.41, "RPBE": 2.54, "rev-vdW-DF2": 4.05, "HSE06": 3.52}, "methods_on_the_sign": "they agree", "bonds_cut": {"Sr–O": 5, "Sr–Cl": 3}, "net_bonds_gained_by_the_rest": {"Sr–O": 1}, "its_ligands": "It had 1 of its 2 ligands, and took 1 from other atoms.", "atoms_tried": 1, "largest_move_of_the_rest_Å": 0.94}]}, "the_modified_layer": {"about": "All in r²SCAN+rVV10, as means over each group. For the surface's own atoms, two numbers are the values before and after the modification. Bonds are judged by distance. A back bond joins two of the starting surface's atoms, other than H and terminal groups, and counts as broken once it's 25% longer or another atom has gone into it. ICOHP (more negative for a stronger covalent bond, and not a bond energy) and the bond order ICOBI come from our DFT code's own, still provisional projection, and compare only between bonds of the same elements. Bader's charges are left out where their basins are in doubt. Löwdin's depend on the projection, and show only trends. An H on an anion can lie near enough to Sr to count as bonded to it, here and in the removals, which is only a contact.", "added_atoms": [{"atoms": "4 Cl, bonded to 2 Sr", "height_over_those_Å": 2.16, "Bader_charge_e": -0.79, "Löwdin_charge_e": -0.67, "Cl–Sr": {"length_Å": 2.915, "ICOHP_eV": -1.05, "ICOBI": 0.16}}], "lowest_and_highest_added_atom_over_the_starting_top_Å": [-0.41, -0.41], "mean_distance_to_the_nearest_like_added_atom_Å": {"Cl": 5.19}, "the_surface's_atoms": [{"atoms": "8 Sr, bonded to 1 Cl of the added atoms", "rise_Å": 0.02, "Bader_charge_e": [1.63, 1.63], "change_of_Löwdin_charge_e": -0.01, "back_bonds_an_atom": {"before": 6.0, "kept": 5.0, "lost_in_the_exchange": 1.0}, "kept_back_bonds": {"to": "O", "length_Å": [2.613, 2.617], "ICOHP_eV": [-0.72, -0.7], "ICOBI": [0.092, 0.089]}}], "broken_back_bonds_in_the_cell": 0}, "levels_eV": {"about": "The edges are the highest filled and lowest empty levels on the mesh, from the vacuum over the top face. The whole slab's are often states of its untreated back, so the upper half's take only levels with a third or more of their weight above about the starting slab's middle, and can jump by 1 eV or more as a level crosses that share. They are a thin slab's, which may be surface states, and aren't the bulk's ionisation energy or electron affinity.", "edges": {"r²SCAN+rVV10": {"before": {"whole_slab": [-4.96, -2.39], "upper_half": [-4.97, -2.39]}, "after": {"whole_slab": [-7.55, -5.01], "upper_half": [-7.55, -4.95]}}, "HSE06": {"before": {"whole_slab": [-5.65, -1.96], "upper_half": [-5.66, -1.96]}, "after": {"whole_slab": [-8.28, -4.61], "upper_half": [-8.28, -4.53]}}}, "rise_of_the_vacuum_level_over_the_held_atoms'_potential": {"r²SCAN+rVV10": 2.63, "RPBE": 2.56, "rev-vdW-DF2": 2.54, "HSE06": 2.67}}, "other_structures": {"others_that_r²SCAN+rVV10_relaxed_to_within_0.01_to_0.2_eV_a_cell": 0, "some_with_other_sites_or_bonds (which needn't be the next lowest)": [{"r²SCAN+rVV10_energy_above_this_one_eV_a_cell": 0.31, "added_atoms": "3 Cl bonded to 2 Sr; 1 Cl bonded to 4 Sr and 1 Ti. Broken bonds of the surface's own: 1. New ones: 1."}]}, "structure": {"about": "Relaxed in r²SCAN+rVV10, in Cartesian Å, and without its 92 deepest atoms.", "cell": [[11.005, 0.0, 0.0], [0.0, 11.005, 0.0], [0.0, 0.0, 32.0]], "added": ["Cl 6.72 4.28 14.48", "Cl 7.03 9.47 14.48", "Cl 1.22 9.78 14.48", "Cl 1.53 3.99 14.48"], "others": ["H 5.61 5.39 13.23", "H 2.64 2.87 13.23", "H 0.11 10.89 13.23", "H 8.14 8.36 13.22", "O 3.05 2.45 12.44", "O 10.70 0.30 12.44", "O 5.20 5.81 12.44", "O 8.56 7.95 12.43", "Sr 8.20 0.05 12.33", "Sr 10.96 2.81 12.33", "Sr 5.56 2.70 12.33", "Sr 5.45 8.31 12.33", "Sr 8.30 5.45 12.33", "Sr 2.80 10.95 12.32", "Sr 0.06 8.20 12.32", "Sr 2.70 5.55 12.32", "O 5.33 0.17 12.28", "O 8.42 2.58 12.28", "O 2.92 8.08 12.27", "O 10.83 5.67 12.27"]}, "run_times": ["r²SCAN+rVV10 relaxation of the starting surface in our DFT code, with other functionals' single points, 2 runs (120 atoms): 995 to 2,414 s each on 16 vCPUs (Intel Xeon).", "r²SCAN+rVV10 relaxations of a gas in our DFT code, with other functionals' single points, 6 runs (2 to 3 atoms): 29 to 800 s each on 8 vCPUs (AMD EPYC).", "relaxations with the treatment undone, on the learned potential PET-MAD-S (1.6): 144 s on 16 vCPUs (AMD EPYC).", "HSE06 single points in our DFT code, from r²SCAN+rVV10's states, 2 runs (116 to 120 atoms): 66 to 106 s each on one H100.", "basin hopping on the learned potentials PET-MAD-XS and PET-MAD-S (1.6), 3 runs (116 atoms): 938 to 1,269 s each on 16 vCPUs (AMD EPYC, Intel Xeon).", "r²SCAN+rVV10 relaxations of a coverage's candidates in our DFT code, with other functionals' single points (116 atoms): 2,827 s on 16 vCPUs (AMD EPYC).", "relaxations with a learned potential, and not DFT, 2 runs (116 atoms): 1 s each on one shared H100.", "r²SCAN+rVV10 relaxations of the surfaces that products leave behind, in our DFT code, with other functionals' single points (113 atoms): 981 s on 16 vCPUs (AMD EPYC)."]}